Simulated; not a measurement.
{"formula": "La2RhZn2", "space_group": "C2/m", "property": "relaxed structure and formation energy", "method": {"name": "r²SCAN", "program": "our DFT code", "known_error": "On alloys and other crystals with few anions or none in our tests, it missed measured formation enthalpies by 0.05 eV per atom and volumes by 1.5% on average. Its competing phases and elements may have used any of our builds. Put on one zero, their energies agreed within 0.13 meV per atom in nine of ten, but about one magnetic run in fifty ended in another state."}, "notes": ["A learned potential took the relaxation's first steps, and DFT finished it. No distortion of lower symmetry was looked for, except any that an order of spins or orbitals brings, so the crystal may be unstable against one.", "The hull is built from a list of measured and predicted phases of these elements, in the same method. Most of those were relaxed by a learned potential and then loosely by DFT, which in a few left the potential's cell as it was.", "In our tests the cohesive energies of 22 transition metals missed by 0.4 eV per atom on average, and a compound carries its elements' errors in proportion.", "The states at the Fermi level are averaged over about 0.1 eV.", "A label such as La1 counts that element's sites, in the structure's order.", "The formation energy is relative to double hcp La, fcc Rh and hcp Zn.", "Our list of phases has no other structure of this formula, so none was compared."], "structure": {"cell": {"a": 11.487, "b": 3.957, "c": 12.104, "beta": 117.52}, "sites": [["La", "4i", 0.0762, 0, 0.36], ["La", "4i", 0.2097, 0, 0.1215], ["Rh", "4i", 0.2747, 0, 0.6975], ["Zn", "4i", 0.3826, 0, 0.414], ["Zn", "4i", 0.4902, 0, 0.1127]], "relaxed_in": "r²SCAN", "before_relaxation": {"source": "a calculated one from the Alexandria database", "space_group": "C2/m", "cell": {"a": 11.472, "b": 3.995, "c": 12.055, "beta": 116.84}, "sites": [["La", "4i", 0.0725, 0, 0.3596], ["La", "4i", 0.2079, 0, 0.1204], ["Rh", "4i", 0.2762, 0, 0.6975], ["Zn", "4i", 0.3798, 0, 0.4148], ["Zn", "4i", 0.4878, 0, 0.1125]]}}, "values": {"formation_energy_eV_per_atom": -0.547, "energy_above_hull_meV_per_atom": 19, "cohesive_energy_eV_per_atom": 3.8, "band_gap_eV": 0.0, "states_at_fermi_level_per_eV_per_atom": 0.72, "unenhanced_sommerfeld_coefficient_mJ_per_K2_per_mol_of_atoms": 1.69, "density_g_per_cm3": 6.96, "volume_Å3_per_atom": 24.4, "magnetic_order": "none", "dimensions_of_bonding": 3, "is_polar": false, "nearest_neighbours_Å": {"Zn–Zn": 2.53, "Rh–Zn": 2.6, "La–Rh": 2.9}, "neighbours": {"La1": "4 Rh (2 at 2.90, 1 at 3.64 and 1 at 3.76 Å), 7 Zn at 3.23 to 3.33 Å and 3 La (1 at 3.84 and 2 at 3.96 Å)", "La2": "2 Rh at 2.90 Å, 6 Zn at 3.16 to 3.35 Å and 5 La (1 at 3.84, 2 at 3.96 and 2 at 3.99 Å)", "Rh": "3 Zn (2 at 2.60 and 1 at 2.61 Å) and 5 La (4 at 2.90 and 1 at 3.64 Å)", "Zn1": "1 Zn at 2.53 Å, 2 Rh at 2.60 Å and 6 La at 3.16 to 3.27 Å", "Zn2": "1 Rh at 2.61 Å, 1 Zn at 2.84 Å and 7 La at 3.17 to 3.35 Å"}, "shortest_distances_of_other_pairs_Å": {"Rh–Rh": 3.96}, "lowest_mixture_of_other_formulas": [{"formula": "LaZn2", "space_group": "Imma", "share_of_atoms": 0.48, "formation_energy_eV_per_atom": -0.4, "structure_is_from": "the Materials Project"}, {"formula": "La4Rh3", "space_group": "I-43d", "share_of_atoms": 0.28, "formation_energy_eV_per_atom": -0.736, "structure_is_from": "the Materials Project"}, {"formula": "LaRhZn", "space_group": "Pnma", "share_of_atoms": 0.24, "formation_energy_eV_per_atom": -0.704, "structure_is_from": "the Materials Project"}], "energy_above_that_mixture_meV_per_atom": 19}, "repeats": [{"of": "relaxation and ground state", "report": ["VASP relaxed La₂RhZn₂ again in r²SCAN, from our DFT code's structure but with its own starting spins, with VASP's own PAW files and energies of the elements. Our DFT code's values are in brackets.", "It has space group C2/m, with a = 11.474 Å (11.487 Å), b = 3.954 Å (3.957 Å), c = 12.124 Å (12.104 Å), β = 117.53° (117.52°), and no atom shifted by more than 0.015 Å within the cell.", "Formation energy: −0.552 eV per atom (−0.547).", "Volume: 24.39 Å³ per atom (24.40).", "Gap: 0.00 eV (0.00)."], "run_times": {"this_calculation": ["The learned potential PET-OMat, finite-difference Hessian to precondition DFT's relaxation (10 atoms): 13 s on 4 vCPUs (AMD EPYC)."]}}], "notes_on_the_results": {"notes": ["The relaxed crystal is itself among the listed phases, one from Alexandria.", "No lower state came from starting with parallel or opposed spins."]}, "run_times": {"relaxation_and_ground_state": ["The learned potential PET-MAD, first guess at the structure, which DFT may not use (10 atoms): 16 s on 4 vCPUs (AMD EPYC).", "Our DFT code, r²SCAN single point, 3 runs (10 atoms): from 15 s (135 k-points, light settings) to 28 s (40 k-points, spin-polarised) on 4 vCPUs, summing to 59 s.", "Our DFT code, r²SCAN single point, 9 runs: from 9 s (10 atoms, 135 k-points, spin-polarised, light settings) to 43 s (20 atoms, 90 k-points, spin-polarised, light settings) on 16 vCPUs (AMD EPYC), summing to 2.7 min.", "Our DFT code, r²SCAN relaxation (10 atoms, 180 k-points, 6 steps): 13 s on 16 vCPUs (AMD EPYC).", "Our DFT code, r²SCAN single point with band energies (10 atoms, 200 k-points, bands at 294 k-points): 33 s on 16 vCPUs (AMD EPYC).", "Together these used 61 vCPU-minutes."]}}